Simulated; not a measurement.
{"formula": "GeN2", "space_group": "Pa-3", "property": "spin–orbit splittings at the band edges", "method": {"name": "r²SCAN with spin–orbit coupling", "program": "dft", "known_error": "In our tests on 11 semiconductors with no atom heavier than tellurium, r²SCAN's split-off energies were typically 5% under the measured ones (in Carrier and Wei, arXiv:cond-mat/0403409), while its gaps are usually too narrow, and its spin splittings have had only one test against measurement (Sakano et al., arXiv:1205.3005)."}, "notes": ["The bands, and so the gap, were made self-consistent with spin–orbit coupling, with no atom moved.", "The crystal has an inversion, which with time reversal keeps every level twofold, so no band's spins are split.", "Coordinates of k are in the reciprocal axes of the conventional cell.", "The remaining notes are on the crystal's structure and ground state.", "The gap in r²SCAN is typically 20 to 30% too narrow, by our tests."], "values": {"r²SCAN_gap_without_the_coupling_eV": 2.97, "r²SCAN_gap_with_the_coupling_eV": 2.97, "valence_top_at": "Γ", "conduction_bottom_at": "near k = (0.23, 0.23, 0.23)", "valence_spin_splitting_meV": 0, "valence_spin_splitting_coefficient_α_eV_Å": 0, "conduction_spin_splitting_meV": 0, "conduction_spin_splitting_coefficient_α_eV_Å": 0}, "structure": {"cell": {"a": 4.678}, "sites": [["Ge", "4a", 0, 0, 0], ["N", "8c", 0.4103, 0.4103, 0.4103]], "relaxed_in": "r²SCAN", "starting_structure": "a calculated one from the Open Quantum Materials Database"}, "ground_state": {"method": "r²SCAN", "program": "dft", "energy_above_hull_meV_per_atom": 325, "magnetic_order": "none"}, "notes_on_the_results": {"notes": ["Without the coupling, neither edge is a threefold level that lies clear of the other bands, so no split-off energy is given."]}, "run_times": {"this_property": ["r²SCAN+SOC single point with band energies (12 atoms, 5×5×5 k-mesh, with a search for the band edges): 43 s on 16 vCPUs (Intel Xeon)."]}}